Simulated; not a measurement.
{"material": "Mo₃Si on GaP(110)", "family": "semiconductors under one contact", "design": {"semiconductor": "GaP", "face": "(110)", "contact": "Mo3Si"}, "name": "Mo₃Si on GaP(110)", "semiconductor": "GaP", "semiconductor_face": "(110)", "contact": "Mo3Si", "contact_structure": "A15", "contact_space_group": "Pm-3n", "spin": "none, so any magnetic order is left out", "terminating_element": null, "segregated_element": null, "method": "Periodic cells of alternating semiconductor and contact, each with two interfaces and its own orientation of the contact, which takes the strain. The learned potential PET-MAD chose each cell's endings and arrangement. Our DFT code then relaxed all but the semiconductor's middle in r²SCAN (PAW, 480 eV). A barrier joins r²SCAN's Fermi level to the bulk's HSE06 band edges through the electrostatic potential in that middle, with spin–orbit coupling in the valence edge. It and the interface energy are means of the cell's two interfaces. The interface energy is against the bulk semiconductor and the strained contact, whose strain energy is the learned potential's, at the chemical potentials given, which are in the middle of any range that is left free, and against the pure element for any added atoms. That with no reservoir has each cell at the potentials that favour it least, of those that the two crystals allow. A relaxation has settled once its forces are under 0.12 eV/Å and the next step promises under 0.03 eV, or once they are under 0.35 eV/Å and two steps have gained under 0.03 eV.", "check_against_measurements": {"summary": "The calculated electron barriers were compared with 84 published values, for cleanly laid metals and a few silicides on 16 semiconductors, and their difference between two semiconductors under one contact was 0.42 eV off (root mean square), or 0.38 eV without two partly finished cases. Diamond, SiC, GaN and ZnO were then set aside, as their barriers had been 0.6 to 1.2 eV off in separate checks of changing the contact, and on the other eleven it was 0.30 eV off, against 0.58 eV for predicting none, with barriers that were 0.16 eV too low on average, and nearly 0.4 eV on ZnS, ZnTe and CdTe. The difference between two contacts on one III–V crystal was worse than predicting none, and so was that between two nitrides or other such compounds on Si or Ge. On Ge, counting a later comparison, six of the seven contacts that were calculated under 0.35 eV measure 0.49 to 0.60. The ordered alloys, InAs, GaSb, AlSb, AlP, BP, BAs, BeTe, CdSe, the polar faces of CdS, compound contacts on any of these but Si and Ge, hole barriers, interface energies and the effect of changing the face are unchecked.", "properties": {"electron barrier": {"bar": "missed, with an error in a change of 0.42 eV, against a bar of 0.40 and 1.50 for predicting no change, once two partly finished cases are counted", "least_change_taken_as_resolved": "0.45 eV"}}, "failed": {"a barrier's change between two contacts on one III–V crystal": "an error in a change of 0.22 eV, against a bar of 0.40 and 0.17 for predicting no change", "a barrier's change between two nitrides or other such compounds on Si or Ge": "an error in a change of 0.36 eV, against a bar of 0.40 and 0.26 for predicting no change"}}, "notes": ["with one cell, the barrier is that of the arrangement found, and another search could give a different one", "every interface is clean and at 0 K; the search lets the outer 3 to 4 Å of each crystal mix, which for a reactive metal can take up most or all of the contact, as that may be only 11 Å thick", "the search is short and can miss the lowest arrangement, and the barriers have no image lowering or band bending", "the k-mesh is shifted to leave out the zone's centre, so states at a band's very edge aren't sampled; a negative barrier means that the Fermi level lies in the band, and its size is rough", "VASP supplied the band edges' small steps from the k-mesh to the true extrema, and the spin–orbit shift"], "caution": "Some of these results are doubtful; see the notes after them.", "electron_barrier_eV": 1.14, "hole_barrier_eV": 1.1, "hse06_band_gap_eV": 2.23, "interface_energy_J_per_m2": 1.19, "interface_energy_with_no_reservoir_J_per_m2": 1.63, "values_are": "means over the cells", "cells_without_a_result": 0, "barrier_standard_error_eV": 0.14, "barrier_standard_error_is": "from the 0.14 eV by which such a contact's cells usually scatter", "chemical_potentials_against_the_elements_eV": {"Ga": -0.53, "P": -0.53, "Mo": -0.22, "Si": -0.66}, "cells": [{"contact_face": "(110)", "contact_strains_percent": [-3.4, -3.4], "area_angstrom2": 63.0, "formula": "Ga40Mo42P44Si12", "electron_barrier_eV": 1.14, "hole_barrier_eV": 1.1, "interface_energy_J_per_m2": 1.19, "rough_electron_barriers_at_the_semiconductors_upper_and_lower_faces_from_the_field_in_its_middle_eV": [1.2, 1.08], "k_mesh": [4, 4, 1], "largest_force_eV_per_angstrom": 0.068, "relaxation_settled": true, "thickest_mixed_layer_angstrom": 0.0, "contact_atoms": 54, "contact_atoms_over_3.6_angstrom_from_the_semiconductors": 30, "structure_from_the_learned_potential": {"lattice_angstrom": [[3.854, 5.45, 0.0], [-7.707, 5.45, 0.0], [-1.953, -0.122, 38.815]], "species": ["Mo", "Mo", "Mo", "Mo", "Si", "Si", "Si", "Si", "Mo", "Mo", "Mo", "Mo", "Mo", "Ga", "Mo", "P", "Ga", "P", "P", "P", "Ga", "Ga", "P", "Ga", "Ga", "Ga", "P", "P", "P", "P", "P", "Ga", "Ga", "Ga", "Ga", "Ga", "Ga", "P", "P", "P", "Ga", "P", "Ga", "P", "Ga", "P", "Ga", "P", "Ga", "P", "Ga", "P", "Ga", "P", "Ga", "P", "Ga", "P", "Ga", "P", "Ga", "P", "Ga", "P", "Ga", "P", "Ga", "P", "Ga", "P", "Ga", "P", "Ga", "P", "Ga", "P", "Ga", "P", "Ga", "P", "Ga", "P", "P", "P", "P", "Ga", "Ga", "Ga", "Ga", "Ga", "Ga", "P", "P", "P", "P", "P", "P", "P", "Mo", "Mo", "Mo", "Mo", "Mo", "Mo", "Mo", "Mo", "Mo", "Mo", "Mo", "Mo", "Si", "Si", "Si", "Si", "Mo", "Mo", "Mo", "Mo", "Mo", "Mo", "Mo", "Mo", "Mo", "Mo", "Mo", "Mo", "Si", "Si", "Si", "Si", "Mo", "Mo", "Mo", "Mo", "Mo", "Mo", "Mo", "Mo"], "cartesian_positions_angstrom": [[-5.243, 6.721, -17.671], [-2.305, 6.783, -17.633], [-1.352, 3.988, -17.626], [1.53, 4.056, -17.642], [-3.821, 8.765, -16.934], [0.073, 1.905, -16.876], [-3.769, 4.741, -16.781], [0.102, 6.114, -16.775], [2.572, 5.445, -15.826], [-1.342, 8.242, -15.742], [-2.436, 2.661, -15.725], [-6.106, 5.396, -15.717], [-1.752, 5.269, -15.229], [0.472, 3.728, -15.129], [-3.859, 6.871, -15.09], [-3.691, 9.199, -14.685], [-3.94, 4.388, -14.065], [-6.02, 7.303, -13.887], [-1.817, 7.103, -13.607], [1.858, 6.895, -13.596], [0.033, 5.469, -13.282], [0.034, 0.264, -13.241], [-3.841, 4.086, -11.654], [-5.767, 8.205, -11.631], [-1.927, 2.736, -11.543], [-1.883, 8.189, -11.49], [-3.821, 9.573, -11.506], [0.003, 4.085, -11.43], [-5.763, 6.823, -9.697], [1.936, 6.811, -9.625], [-1.928, 6.799, -9.614], [-3.85, 5.449, -9.697], [-3.843, 10.914, -9.573], [0.011, 5.46, -9.543], [-5.764, 8.173, -7.729], [-1.928, 2.734, -7.705], [-1.922, 8.177, -7.694], [-3.854, 4.093, -7.746], [-3.843, 9.539, -7.681], [0.009, 4.074, -7.665], [-3.852, 5.445, -5.792], [-1.923, 6.807, -5.78], [-7.706, 5.46, -5.764], [-5.774, 6.812, -5.797], [0.008, 5.454, -5.759], [-1.927, 1.369, -5.782], [-1.927, 8.175, -3.854], [-3.854, 4.088, -3.854], [-5.781, 8.175, -3.854], [-3.854, 9.538, -3.854], [-1.927, 2.725, -3.854], [0.0, 4.088, -3.854], [-3.854, 5.45, -1.927], [-1.927, 6.812, -1.927], [-7.708, 5.45, -1.927], [-5.781, 6.812, -1.927], [0.0, 5.45, -1.927], [-1.927, 1.362, -1.927], [-1.927, 8.175, 0.0], [-3.854, 4.088, 0.0], [-5.781, 8.175, 0.0], [-3.854, 9.538, 0.0], [-1.927, 2.725, 0.0], [0.0, 4.088, 0.0], [-3.854, 5.45, 1.927], [-1.927, 6.812, 1.927], [-7.708, 5.45, 1.927], [-5.781, 6.812, 1.927], [0.0, 5.45, 1.927], [-1.927, 1.362, 1.927], [-1.927, 8.175, 3.854], [-3.854, 4.088, 3.854], [-5.781, 8.175, 3.854], [-3.854, 9.538, 3.854], [-1.927, 2.725, 3.854], [0.0, 4.088, 3.854], [-3.875, 5.429, 5.788], [-1.947, 6.791, 5.798], [-7.704, 5.459, 5.764], [-5.773, 6.808, 5.772], [0.008, 5.464, 5.761], [-1.925, 1.381, 5.791], [0.031, 4.073, 7.653], [-3.926, 4.047, 7.719], [-3.837, 9.538, 7.7], [-1.945, 2.789, 7.704], [-5.75, 8.202, 7.667], [-1.97, 8.119, 7.767], [-0.014, 0.254, 9.363], [0.103, 5.526, 9.464], [-3.938, 5.414, 9.602], [-1.925, 6.637, 9.644], [1.938, 6.998, 9.664], [-5.782, 6.974, 9.68], [0.064, 4.436, 11.633], [-3.767, 3.322, 11.743], [0.015, 0.383, 11.797], [-3.798, 7.397, 11.876], [-2.262, 5.573, 12.042], [1.612, 2.532, 12.071], [-1.559, 2.334, 12.091], [-5.303, 5.14, 12.217], [0.034, 6.609, 13.234], [1.937, 5.215, 13.268], [-1.845, 8.019, 13.322], [-3.802, 9.353, 13.365], [-0.48, 3.848, 14.029], [-3.26, 3.96, 14.057], [0.571, 1.24, 14.078], [-4.32, 6.556, 14.098], [-1.874, 1.856, 14.947], [-1.875, 5.938, 14.978], [1.962, 3.204, 14.995], [-5.714, 4.6, 15.012], [0.518, 5.252, 15.821], [-3.314, 7.98, 15.873], [-0.41, 7.995, 15.832], [3.422, 5.273, 15.854], [-1.874, 3.9, 16.747], [-5.73, 6.622, 16.76], [0.044, 2.537, 16.738], [-3.798, 5.262, 16.767], [1.483, 6.611, 17.631], [-2.358, 9.34, 17.654], [-1.385, 6.636, 17.644], [2.466, 3.909, 17.631], [-3.799, 3.223, 18.523], [0.054, 0.49, 18.505], [0.047, 4.584, 18.516], [-3.8, 7.308, 18.526], [-1.39, 2.535, 19.372], [-5.229, 5.269, 19.427], [-2.354, 5.258, 19.406], [1.475, 2.524, 19.365], [0.046, 6.634, 20.28], [-3.804, 9.35, 20.274], [1.978, 5.256, 20.256], [-1.876, 8.0, 20.304]]}, "structure_relaxed_in_r2scan": {"lattice_angstrom": [[3.854, 5.45, 0.0], [-7.707, 5.45, 0.0], [-1.933, -0.121, 38.906]], "species": ["Mo", "Mo", "Mo", "Mo", "Si", "Si", "Si", "Si", "Mo", "Mo", "Mo", "Mo", "Mo", "Ga", "Mo", "P", "Ga", "P", "P", "P", "Ga", "Ga", "P", "Ga", "Ga", "Ga", "P", "P", "P", "P", "P", "Ga", "Ga", "Ga", "Ga", "Ga", "Ga", "P", "P", "P", "Ga", "P", "Ga", "P", "Ga", "P", "Ga", "P", "Ga", "P", "Ga", "P", "Ga", "P", "Ga", "P", "Ga", "P", "Ga", "P", "Ga", "P", "Ga", "P", "Ga", "P", "Ga", "P", "Ga", "P", "Ga", "P", "Ga", "P", "Ga", "P", "Ga", "P", "Ga", "P", "Ga", "P", "P", "P", "P", "Ga", "Ga", "Ga", "Ga", "Ga", "Ga", "P", "P", "P", "P", "P", "P", "P", "Mo", "Mo", "Mo", "Mo", "Mo", "Mo", "Mo", "Mo", "Mo", "Mo", "Mo", "Mo", "Si", "Si", "Si", "Si", "Mo", "Mo", "Mo", "Mo", "Mo", "Mo", "Mo", "Mo", "Mo", "Mo", "Mo", "Mo", "Si", "Si", "Si", "Si", "Mo", "Mo", "Mo", "Mo", "Mo", "Mo", "Mo", "Mo"], "cartesian_positions_angstrom": [[-5.252, 6.724, -17.674], [-2.3, 6.779, -17.66], [-1.363, 3.98, -17.657], [1.525, 4.054, -17.639], [-3.809, 8.77, -16.956], [0.057, 1.915, -16.89], [-3.774, 4.728, -16.833], [0.088, 6.106, -16.809], [2.546, 5.466, -15.826], [-1.316, 8.239, -15.77], [-2.478, 2.668, -15.738], [-6.104, 5.407, -15.734], [-1.771, 5.26, -15.261], [0.523, 3.673, -15.12], [-3.88, 6.849, -15.128], [-3.76, 9.208, -14.7], [-3.964, 4.362, -14.042], [-6.0, 7.278, -13.831], [-1.849, 7.109, -13.656], [1.849, 6.94, -13.595], [0.027, 5.474, -13.327], [0.013, 0.264, -13.27], [-3.851, 4.08, -11.641], [-5.766, 8.207, -11.611], [-1.928, 2.739, -11.54], [-1.882, 8.171, -11.519], [-3.818, 9.577, -11.517], [0.004, 4.09, -11.45], [-5.762, 6.824, -9.681], [1.941, 6.81, -9.623], [-1.933, 6.798, -9.623], [-3.854, 5.444, -9.699], [-3.838, 10.911, -9.585], [0.01, 5.463, -9.565], [-5.766, 8.176, -7.727], [-1.927, 2.734, -7.708], [-1.923, 8.172, -7.704], [-3.855, 4.094, -7.746], [-3.841, 9.542, -7.683], [0.009, 4.084, -7.674], [-3.853, 5.441, -5.795], [-1.924, 6.81, -5.78], [-7.705, 5.458, -5.767], [-5.773, 6.816, -5.792], [0.006, 5.452, -5.764], [-1.926, 1.37, -5.781], [-1.927, 8.175, -3.854], [-3.854, 4.088, -3.854], [-5.781, 8.175, -3.854], [-3.854, 9.538, -3.854], [-1.927, 2.725, -3.854], [0.0, 4.088, -3.854], [-3.854, 5.45, -1.927], [-1.927, 6.812, -1.927], [-7.708, 5.45, -1.927], [-5.781, 6.812, -1.927], [0.0, 5.45, -1.927], [-1.927, 1.362, -1.927], [-1.927, 8.175, 0.0], [-3.854, 4.088, 0.0], [-5.781, 8.175, 0.0], [-3.854, 9.538, 0.0], [-1.927, 2.725, 0.0], [0.0, 4.088, 0.0], [-3.854, 5.45, 1.927], [-1.927, 6.812, 1.927], [-7.708, 5.45, 1.927], [-5.781, 6.812, 1.927], [0.0, 5.45, 1.927], [-1.927, 1.362, 1.927], [-1.927, 8.175, 3.854], [-3.854, 4.088, 3.854], [-5.781, 8.175, 3.854], [-3.854, 9.538, 3.854], [-1.927, 2.725, 3.854], [0.0, 4.088, 3.854], [-3.884, 5.43, 5.79], [-1.96, 6.8, 5.796], [-7.696, 5.476, 5.758], [-5.77, 6.829, 5.772], [-0.01, 5.481, 5.75], [-1.929, 1.384, 5.792], [0.014, 4.08, 7.624], [-3.942, 4.054, 7.716], [-3.824, 9.559, 7.676], [-1.964, 2.795, 7.698], [-5.748, 8.245, 7.65], [-1.977, 8.114, 7.767], [0.01, 0.288, 9.339], [0.04, 5.53, 9.441], [-4.041, 5.402, 9.636], [-1.982, 6.616, 9.635], [1.913, 6.965, 9.648], [-5.8, 7.052, 9.639], [0.064, 4.438, 11.646], [-3.745, 3.313, 11.752], [0.058, 0.39, 11.787], [-3.8, 7.385, 11.886], [-2.243, 5.607, 12.034], [1.624, 2.547, 12.044], [-1.59, 2.265, 12.079], [-5.283, 5.085, 12.213], [0.052, 6.6, 13.238], [1.966, 5.224, 13.276], [-1.838, 7.996, 13.345], [-3.791, 9.347, 13.381], [-0.458, 3.862, 14.004], [-3.248, 3.917, 14.057], [0.574, 1.219, 14.068], [-4.296, 6.554, 14.096], [-1.841, 1.872, 14.991], [-1.876, 5.907, 15.014], [1.965, 3.182, 15.029], [-5.692, 4.602, 15.04], [0.528, 5.238, 15.843], [-3.306, 7.967, 15.899], [-0.389, 7.993, 15.862], [3.432, 5.276, 15.879], [-1.861, 3.896, 16.797], [-5.717, 6.616, 16.79], [0.059, 2.537, 16.781], [-3.785, 5.253, 16.807], [1.499, 6.604, 17.646], [-2.338, 9.341, 17.66], [-1.377, 6.623, 17.672], [2.474, 3.905, 17.656], [-3.786, 3.209, 18.561], [0.062, 0.482, 18.54], [0.061, 4.579, 18.557], [-3.789, 7.307, 18.566], [-1.38, 2.526, 19.423], [-5.224, 5.274, 19.449], [-2.343, 5.25, 19.449], [1.492, 2.519, 19.399], [0.054, 6.624, 20.317], [-3.792, 9.36, 20.325], [1.99, 5.254, 20.312], [-1.862, 7.998, 20.336]]}}], "notes_on_the_results": {"notes": ["in cell 1 the two interfaces together are rich in the semiconductor's anions, as the search could choose among a face's endings and add atoms; a real contact with fewer to draw on could have another barrier", "the search could add or remove atoms at the chemical potentials given, as if from a reservoir, and the interface energy includes what that gained; had the two crystals been their only source, with pure elements left over, the same cells would give 1.63 J/m², or less if those elements reacted in turn"]}, "run_times": ["structure search with the learned potential PET-MAD (138 atoms): 788 s on 16 vCPUs (AMD EPYC).", "r²SCAN relaxation in our DFT code (138 atoms): 156 s on 16 vCPUs (AMD EPYC).", "r²SCAN single point in our DFT code (138 atoms): 678 s on 16 vCPUs (AMD EPYC)."]}